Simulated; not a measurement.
{"formula": "Ba2MgUO6", "space_group": "Fm-3m", "property": "vacancy", "of": {"defect": "Ba vacancy", "charge": 0}, "method": {"name": "r²SCAN supercell, relaxed in a fixed cell", "program": "dft", "known_error": "In 25 pure metals the vacancy's energy was 0.3 eV from the measured one on average and up to 1.1 eV off, and five vacancies other than O's in compounds with a gap were 0.2 to 1.1 eV too low; no alloy or metallic compound was checked, and of magnetic compounds only two oxides, whose O vacancies were 0.3 and 0.9 eV too high."}, "notes": ["It is in a supercell of 60 atoms that repeats every 10.3 Å.", "In the compound the chemical potential of Ba is at most its element's, and wherever it is lower, the vacancy costs less by as much.", "Only the neutral defect was calculated, though in a crystal with a gap a charged one may cost less.", "The values leave out spin–orbit coupling.", "The remaining notes are on the crystal's structure and ground state.", "Where empty 5f levels set the gap, that in r²SCAN can be far narrower than a hybrid functional's, and we haven't tested it against measurement.", "With spin–orbit coupling a gap in r²SCAN is usually too narrow, so it needn't be nearer the real one than the gap without."], "caution": "Some of these results are doubtful; see the notes after them.", "structure": {"cell": {"a": 8.391}, "sites": [["Ba", "8c", 0.25, 0.25, 0.25], ["Mg", "4a", 0, 0, 0], ["U", "4b", 0.5, 0.5, 0.5], ["O", "24e", 0.2518, 0, 0]], "relaxed_in": "r²SCAN", "starting_structure": "a calculated one from the Materials Project"}, "values": {"formation_energy_with_its_atom_put_in_its_element_eV": 9.29, "the_same_with_no_atom_moved_eV": 10.07, "element_as": "bcc Ba (space group Im-3m)", "change_of_net_moment_muB": 2.0}, "ground_state": {"method": "r²SCAN", "program": "dft", "energy_above_hull_meV_per_atom": 0, "magnetic_order": "none"}, "notes_on_the_results": {"notes": ["Relaxing moves the nearest atoms: 12 O by 0.12 Å outwards.", "The crystal's gap in r²SCAN is 2.31 eV, and the vacancy leaves 2.0 holes in the valence band or near it.", "Many real oxides, nitrides and halides trap a hole on one or two anions beside a cation's vacancy, and a functional without exact exchange tends to spread it. So such a vacancy's empty levels may lie much deeper in the gap, and nothing here shows that it is a shallow acceptor.", "A learned potential (PET-OMat) gave DFT its first guess, and found no other low minimum by pushing the atoms around this vacancy. Two further starting structures for DFT had a new bond between two of the vacancy's anions. Those gave no clearly lower form. Also relaxed: the same site from a starting structure with bonded anions, 0.17 eV higher (its largest move is O's 0.79 Å and its shortest new contact is O–O at 1.49 Å); the same site from a starting structure with bonded anions, 0.76 eV higher (its largest move is O's 1.82 Å and its shortest new contact is O–O at 1.45 Å)."]}, "run_times": {"this_property": ["The learned potential PET-OMat, relaxations of a supercell with a vacancy (59 atoms, 1 defect position): 70 s on 16 vCPUs (AMD EPYC).", "r²SCAN relaxation in a fixed cell, 5 runs (8 k-points): from 21 s (59 atoms, 4 steps) to 64 s (59 atoms, 14 steps) on 16 vCPUs (AMD EPYC), summing to 3.2 min.", "r²SCAN single point, 10 runs (59 atoms, spin-polarised): from 26 s (8 k-points) to 71 s (3×3×3 k-mesh) on 16 vCPUs (AMD EPYC), summing to 6.1 min.", "r²SCAN single point, 2 runs (10 atoms): 10 s (48 k-points) and 13 s (162 k-points) on 4 vCPUs (Intel Xeon).", "Together these used 2.8 vCPU-hours.", "Its runs, timed or not, include those on the perfect crystal, but not any shared ones behind its element's energy."]}}